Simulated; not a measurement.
{"formula": "NbC", "space_group": "Fm-3m", "property": "electron–phonon coupling and superconductivity", "method": {"name": "Harmonic phonons and their coupling to the electrons by linear response in r²SCAN, without spin–orbit coupling, and then the isotropic Eliashberg equations, with an assumed μ* of 0.13, the conventional value (arXiv:cond-mat/9604124), which we take at the phonons' root mean square energy", "program": "dft", "known_error": "In our tests on 39 superconductors it gave 0.3 to 5.5 times the measured transition temperature, and typically 1.3 times, on 20 its λ was typically 1.5 times the value inferred from experiment, and a few metals that hardly superconduct, or don't, got transitions of up to 12 K."}, "notes": ["The mesh of phonons stands for a supercell 16 Å wide. The electrons' smearing of 0.4 eV, with which the phonons were calculated, can hide a weak charge-density wave.", "Our own script gets the gap at 0 K, which is Δ and not 2Δ, from the isotropic transition by Mitrović's fit, the coherence length from that gap, and the penetration depth from λ and the plasma energy, as means over directions for a crystal without defects."], "structure": {"cell": {"a": 4.482}, "sites": [["Nb", "4a", 0, 0, 0], ["C", "4b", 0.5, 0.5, 0.5]], "relaxed_in": "r²SCAN", "starting_structure": "a measured one from the Crystallography Open Database"}, "values": {"electron_phonon_coupling_lambda": 1.0, "lambda_by_the_element_that_moves": {"Nb": 0.8, "C": 0.21}, "three_lowest_branches_share_of_lambda_percent": 80, "most_strongly_coupled_share_of_the_zone_that_gives_half_of_lambda_percent": 27, "superconducting_temperature_K": 16, "superconducting_temperature_at_other_mu_star_K": {"0.10": 20, "0.16": 13}, "superconducting_temperature_anisotropic_K": 17, "superconducting_temperature_by_mcmillans_formula_K": 17, "superconducting_temperature_by_allen_and_dynes_formula_K": 18, "superconducting_gap_meV": 2.7, "gap_spread_percent": 28, "london_penetration_depth_nm": 36, "coherence_length_nm": 33, "sommerfeld_coefficient_with_phonon_enhancement_mJ_per_K2_per_mol_of_formula_units": 3.3, "states_of_both_spins_at_fermi_level_per_eV_per_atom": 0.35, "plasma_energy_eV": 7.7, "root_mean_square_fermi_speed_1e6_m_per_s": 0.85, "coupling_weighted_logarithmic_mean_phonon_energy_meV": 25, "coupling_weighted_root_mean_square_phonon_energy_meV": 37, "lambda_times_mean_square_phonon_energy_meV2": 1400, "phonon_energy_below_which_half_of_lambda_lies_meV": 20, "highest_phonon_energy_meV": 81}, "measured": ["The measured electron–phonon coupling is about 0.6, from the critical temperature with a pseudopotential of 0.13, by McMillan's formula, on a pressed powder (Shang et al., arXiv:2006.02321, 2020).", "The measured superconducting critical temperature is 11.5 K, by magnetic susceptibility, on a single crystal (Yan et al., arXiv:2010.14259, 2020).", "The measured Sommerfeld coefficient is 3 ± 0.4 mJ/K² per mole of formula units, from the normal state's heat capacity, on a pressed powder (Shang et al., arXiv:2006.02321, 2020).", "The coupling isn't measured directly. It is fitted to a tunnelling spectrum, or worked out from the critical temperature with an assumed Coulomb repulsion.", "A measured coefficient includes the enhancement of the electrons' mass by phonons and by spin fluctuations.", "Measured: Sommerfeld coefficient 1.3 mJ/(K²·mol of atoms) (low-temperature specific heat).", "Measured: electron–phonon coupling constant 0.61.", "Measured: electron–phonon coupling constant 0.72.", "Measured: superconducting temperature 10.1 K (NaCl type).", "Measured: superconducting temperature 12 K (NaCl type, 0.5-3% vacancies).", "Measured: superconducting temperature 10.3 K."], "ground_state": {"method": "r²SCAN", "program": "dft", "energy_above_hull_meV_per_atom": 5, "magnetic_order": "none"}, "notes_on_the_results": {"notes": ["The anisotropic transition temperature is from equations that let the gap vary over the Fermi surface, and follow the density of states away from the Fermi level. At a quarter of that temperature, the middle 90% of the states at the Fermi level have gaps of 2.35 to 3.12 meV, a spread of 28% of their mean.", "With an eighth of the points on the mesh for the Fermi surface, λ comes out within 1%, and the transition 0.2 K lower. The full mesh's density of states is within 3% of the converged one. The phonons' own mesh wasn't refined. The phonons were calculated directly at none of the wavevectors that would double the primitive cell, so an instability there could be missed."]}, "run_times": {"this_property": ["r²SCAN single point (2 atoms, 7×7×7 k-mesh): 3 s on 4 vCPUs (AMD EPYC 9R45).", "r²SCAN relaxation, 2 runs (2 atoms): 5 s (16×16×16 k-mesh, 4 steps) and 5 s (21×21×21 k-mesh, 2 steps) on 4 vCPUs.", "r²SCAN DFPT electron–phonon coupling with its ground state, Boltzmann resistivity and Eliashberg equations (2 atoms, 15×15×15 k-mesh, 5×5×5 q-mesh, 38×38×38 fine k- and q-mesh): 11 min on 16 vCPUs (Intel Xeon).", "Together these used 3.0 vCPU-hours."]}}